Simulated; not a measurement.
{"formula": "SrCa5Te6", "space_group": "C2/m", "property": "electronic permittivity and Born charges", "method": {"name": "HSE06 perturbation theory, with the ions held, on the structure from r²SCAN+rVV10", "program": "dft", "known_error": "In our tests of HSE06 on 19 crystals without moments, the electronic permittivity was typically 2% from the measured one, and at worst 35% too low."}, "notes": ["The indices and the reflectance, at normal incidence, hold well below the gap and above the vibrations, and the polarisability is by Clausius and Mossotti's relation. A single permittivity is a mean over directions, and the single index and the reflectance follow from the mean electronic permittivity. The principal indices are listed lowest first, and the birefringence is their spread.", "Tensors have x along a and y in the plane of a and b, and a Born tensor is that of the atom at its site's listed position, with a row for each direction of the field. An element's sites are numbered in the structure's order.", "The structure's stability wasn't tested in HSE06.", "The values leave out spin–orbit coupling.", "The remaining notes are on the crystal's structure and ground state.", "The gap in r²SCAN+rVV10 is typically 20 to 30% too narrow, by our tests.", "With spin–orbit coupling a gap in r²SCAN+rVV10 is usually too narrow, so it needn't be nearer the real one than the gap without."], "values": {"electronic_permittivity": 5.72, "refractive_index": 2.39, "principal_refractive_indices": [2.391, 2.393, 2.393], "birefringence": 0.001, "reflectance_below_the_gap": 0.168, "electronic_polarisability_Å3_per_formula_unit": 57.5, "electronic_permittivity_tensor": [[5.72, 0, 0], [0, 5.72, 0], [0, 0, 5.72]], "born_charges_e": [{"site": "Sr", "mean": 2.36, "tensor": [[2.36, 0, 0.01], [0, 2.37, 0], [0, 0, 2.35]]}, {"site": "Ca1", "mean": 2.34, "tensor": [[2.3, 0, -0.02], [0, 2.42, 0], [-0.02, 0, 2.3]]}, {"site": "Ca2", "mean": 2.36, "tensor": [[2.33, 0, 0], [0, 2.33, 0], [0, 0, 2.43]]}, {"site": "Ca3", "mean": 2.34, "tensor": [[2.39, 0, 0.01], [0, 2.33, 0], [0.01, 0, 2.3]]}, {"site": "Te1", "mean": -2.35, "tensor": [[-2.33, 0, -0.04], [0, -2.36, 0], [-0.04, 0, -2.36]]}, {"site": "Te2", "mean": -2.35, "tensor": [[-2.36, 0.01, 0.01], [0.01, -2.34, 0.03], [0.01, 0.03, -2.35]]}]}, "structure": {"cell": {"a": 7.842, "b": 13.582, "c": 7.838, "beta": 109.48}, "sites": [["Sr", "2a", 0, 0, 0], ["Ca", "2d", 0, 0.5, 0.5], ["Ca", "4g", 0, 0.3328, 0], ["Ca", "4h", 0, 0.165, 0.5], ["Te", "4i", 0.2559, 0, 0.746], ["Te", "8j", 0.2447, 0.3297, 0.7456]], "relaxed_in": "r²SCAN+rVV10", "starting_structure": "a calculated one from the Alexandria database"}, "ground_state": {"method": "r²SCAN+rVV10", "program": "dft", "energy_above_hull_meV_per_atom": 6, "magnetic_order": "none"}, "run_times": {"this_property": ["HSE06 single point (12 atoms, 18 k-points): 18 s on 16 vCPUs (AMD EPYC).", "HSE06 DFPT permittivity and Born charges with their ground state (12 atoms, 18 k-points, further k-points of its own for the field's response): 6.0 min on 32 vCPUs (AMD EPYC).", "Together these used 3.3 vCPU-hours."]}}